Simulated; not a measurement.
{"formula": "Y5Ru4Ag", "space_group": "P4/mmm", "property": "Bader charges", "method": {"name": "r²SCAN, with Bader's analysis of the density", "program": "our DFT code", "known_error": "In our tests on over 100 crystals, our DFT code's and VASP's mean charges of an element differed by 0.01 e in the median, and by about 0.3 e at most, in perchlorates, where our DFT code's match a calculation with all the electrons."}, "notes": ["Sites are numbered by element in the order of the structure's list, and are given only where an element's atoms differ by 0.05 e or more.", "A Bader charge is not an oxidation state: in a salt it's usually smaller, and in an alloy it also counts how the atoms share the space.", "Our own script averages the atoms' charges, and gives any maximum of the density on a bond between two like atoms of a non-metal or metalloid to those atoms.", "Electrons between the atoms, as in an electride, count as an atom's unless the density has a maximum there."], "values": {"mean_charges_e": {"Y": 1.51, "Ru": -1.61, "Ag": -1.11}, "charges_of_unlike_sites_e": {"Ru1": -1.54, "Ru2": -1.68}, "mean_basin_volumes_Å3": {"Y": 14.9, "Ru": 25.5, "Ag": 27.6}}, "structure": {"cell": {"a": 3.416, "c": 17.488}, "sites": [["Y", "1a", 0, 0, 0], ["Y", "2g", 0, 0, 0.1921], ["Y", "2g", 0, 0, 0.3832], ["Ru", "2h", 0.5, 0.5, 0.0966], ["Ru", "2h", 0.5, 0.5, 0.2934], ["Ag", "1d", 0.5, 0.5, 0.5]], "relaxed_in": "r²SCAN", "starting_structure": "a calculated one from the Alexandria database"}, "ground_state": {"method": "r²SCAN", "program": "our DFT code", "energy_above_hull_meV_per_atom": 14, "magnetic_order": "none"}, "run_times": {"this_property": ["Our DFT code, r²SCAN single point with Bader charges (10 atoms, 400 k-points): 25 s on 4 vCPUs (AMD EPYC)."]}}